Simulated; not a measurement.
{"formula": "FrSc5S8", "space_group": "C2/m", "property": "spin–orbit splittings at the band edges", "method": {"name": "r²SCAN with spin–orbit coupling", "program": "dft", "known_error": "In our tests on 11 semiconductors with no atom heavier than tellurium, r²SCAN's split-off energies were typically 5% under the measured ones (in Carrier and Wei, arXiv:cond-mat/0403409), while its gaps are usually too narrow, and its spin splittings have had only one test against measurement (Sakano et al., arXiv:1205.3005)."}, "notes": ["The bands, and so the gap, were made self-consistent with spin–orbit coupling, with no atom moved.", "The crystal has an inversion, which with time reversal keeps every level twofold, so no band's spins are split.", "Coordinates of k are in the reciprocal axes of the conventional cell.", "The remaining notes are on the crystal's structure and ground state.", "Nearly all the compounds of Fr from which the hull is built are copies of like elements' compounds, so a missing competing phase is likelier than usual.", "The gap in r²SCAN is typically 20 to 30% too narrow, by our tests."], "values": {"r²SCAN_gap_without_the_coupling_eV": 1.86, "r²SCAN_gap_with_the_coupling_eV": 1.86, "valence_top_at": "zone-boundary point k = (0, 0, 0.5)", "conduction_bottom_at": "zone-boundary point k = (0.5, 0.5, −0.5)", "valence_spin_splitting_meV": 0, "valence_spin_splitting_coefficient_α_eV_Å": 0, "conduction_spin_splitting_meV": 0, "conduction_spin_splitting_coefficient_α_eV_Å": 0}, "structure": {"cell": {"a": 19.185, "b": 3.752, "c": 9.375, "beta": 104.47}, "sites": [["Fr", "2a", 0, 0, 0], ["Sc", "2d", 0, 0.5, 0.5], ["Sc", "4i", 0.1577, 0, 0.4672], ["Sc", "4i", 0.2051, 0, 0.8414], ["S", "4i", 0.0779, 0, 0.6502], ["S", "4i", 0.2653, 0, 0.3462], ["S", "4i", 0.3297, 0, 0.0123], ["S", "4i", 0.4139, 0, 0.6723]], "relaxed_in": "r²SCAN", "starting_structure": "a guess, made by putting other elements into another crystal's structure, with its cell estimated from like compounds, by learned potentials and a fit to DFT's volumes"}, "ground_state": {"method": "r²SCAN", "program": "dft", "energy_above_hull_meV_per_atom": 0, "magnetic_order": "none"}, "notes_on_the_results": {"notes": ["Without the coupling, neither edge is a threefold level that lies clear of the other bands, so no split-off energy is given."]}, "run_times": {"this_property": ["r²SCAN+SOC single point with band energies (14 atoms, 36 k-points, with a search for the band edges over many further k-points): 5.0 min on 16 vCPUs (AMD EPYC)."]}}